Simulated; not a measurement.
{"formula": "TlMnCl3", "space_group": "Pnma", "property": "effective masses", "method": {"name": "r²SCAN+U+rVV10 without spin–orbit coupling or phonons, as the bare bands' conductivity masses, averaged over each edge's carriers at 300 K", "program": "The DFT code and BoltzTraP2 26.3.1"}, "notes": ["A carrier's mass is the harmonic mean over directions.", "The distance to the next band is the least at one k-point, among the states within 0.1 eV of the edge.", "Spin–orbit coupling on its heavy atoms can change the masses markedly.", "The moments are held in their order, which a real crystal may have lost at 300 K. Another order, even of nearly the same energy, can halve or double a heavy mass.", "These masses can depend strongly on the U, and with the same U two codes differed by a quarter in one of our tests. Real carriers in such a crystal may hop as small polarons, which are left out.", "Coordinates of k are in the reciprocal axes of the conventional cell.", "The remaining notes are on the crystal's structure and ground state.", "In our tests on five chlorides and bromides, the gap in r²SCAN with a U was up to 1.5 eV too narrow.", "With spin–orbit coupling a gap in r²SCAN+U+rVV10 is usually too narrow, so it needn't be nearer the real one than the gap without.", "r²SCAN+U+rVV10 can choose the wrong magnetic order, or give one to a crystal that really has none."], "caution": "Some of these results are doubtful; see the notes after them.", "values": {"electron_mass_mₑ": 0.59, "electron_masses_by_direction_mₑ": {"along b": 0.29, "along a": 0.63, "along c": 21}, "electron_density_of_states_mass_mₑ": 1.6, "effective_density_of_conduction_states_at_300_K_per_cm3": 5.2e+19, "conduction_bottom_at": "near k = (0, 0.48, 0)", "distance_to_the_next_conduction_band_of_its_spin_eV": 0.0, "hole_mass_mₑ": 5.2, "hole_masses_by_direction_mₑ": {"along b": 2.2, "along a": 15, "along c": 16}, "hole_density_of_states_mass_mₑ": 4.6, "effective_density_of_valence_states_at_300_K_per_cm3": 2.4e+20, "valence_top_at": "near k = (0.12, 0, 0)", "distance_to_the_next_valence_band_of_its_spin_eV": 0.02}, "structure": {"cell": {"a": 8.848, "b": 3.807, "c": 14.618}, "sites": [["Tl", "4c", 0.0643, 0.25, 0.1752], ["Mn", "4c", 0.3367, 0.25, 0.9439], ["Cl", "4c", 0.2196, 0.25, 0.7925], ["Cl", "4c", 0.3264, 0.25, 0.5022], ["Cl", "4c", 0.4758, 0.25, 0.1002]], "relaxed_in": "r²SCAN+U+rVV10 (U = 1.7 eV on Mn)", "starting_structure": "a calculated one from the Materials Project"}, "ground_state": {"method": "r²SCAN+U+rVV10", "program": "dft", "energy_above_hull_meV_per_atom": 0, "magnetic_order": "antiferromagnetic", "kind_of_order_is_decided_in_this_method": false}, "notes_on_the_results": {"notes": ["The remaining notes are on the crystal's structure and ground state.", "The magnetic order is undecided, since the lowest states are too close to rank with confidence.", "The gap depends on the order: in r²SCAN+U+rVV10 and on the same k-points, another state, with a net moment of 5.0 μB per formula unit, has a gap that is 0.15 eV narrower."], "on_the_method": {"known_error": "We have no test on magnets or on bands as narrow as its holes', whose masses depend strongly on the functional and the U, and whose real carriers often hop as small polarons."}}, "run_times": {"this_property": ["r²SCAN+U+rVV10 single point with band energies, 7 runs (20 atoms, 84 k-points, spin-polarised): from 18 s (bands at 2 k-points) to 79 s (bands at 320 k-points) on 16 vCPUs (AMD EPYC), summing to 6.4 min.", "BoltzTraP2, band interpolation and Boltzmann transport (20 atoms, 14 bands, 639 irreducible k-points): 33 s on 4 vCPUs (AMD EPYC).", "Together these used 1.7 vCPU-hours."]}}